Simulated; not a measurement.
{"title": "C₂H₅* → H* + C₂H₄(g), at two neighbouring top atoms (Si–C₂H₅ and Si–H) on otherwise H-covered 4H-SiC(0001)", "sort": "β-hydride elimination", "process": "epitaxy on 4H-SiC from the vapour, or its doping, pretreatment or contamination", "equation": "C₂H₅* → H* + C₂H₄(g)", "surface": "H-covered 4H-SiC(0001): the face that ends in Si. Each dangling bond bears H, except at the reacting site. The site is two neighbouring top atoms (Si and Si), of which the first bears C₂H₅ and the second H. In the equation, * marks a group on the surface.", "series": [{"series": "β-hydride elimination, as the crystal changes (reaction: C₂H₅* → H* + C₂H₄(g); face: (0001); cover of the other sites: H; site: two neighbouring top atoms; other atom's group: H)", "what_changes": "the crystal", "here": "4H-SiC, at two neighbouring top atoms (Si–C₂H₅ and Si–H)"}, {"series": "β-hydride elimination, as the face changes (reaction: C₂H₅* → H* + C₂H₄(g); crystal: 4H-SiC; cover of the other sites: H; other atom's group: H)", "what_changes": "the face", "here": "(0001), at two neighbouring top atoms (Si–C₂H₅ and Si–H)"}], "method": {"slab": "The slab has 8 atomic layers, and was built at the bulk's r²SCAN+rVV10 lattice constants. Its lowest two layers are held, as is the underside's ending of H. The top's reconstruction and cover were chosen, and weren't tested against others. For this record DFT relaxed all but the 36 held atoms of the slab's 126 (Si₄₈C₅₀H₂₈), in a periodic cell of 10.65 by 10.65 Å at 120° (0.98 nm²) that is 25 Å high.", "dft": "Plane-wave PAW DFT in our DFT code, with a cutoff of 510 eV (around which the plane waves fade out), a 2×2 mesh of k-points shifted from Γ by 0.5 and 0.5 of a step, Gaussian smearing of 0.02 eV and a dipole correction. Each gas is one molecule in a box, at the same cutoff. Structures were converged on r²SCAN+rVV10's own forces, to 0.03 eV/Å unless a doubt says otherwise, by our optimiser, in which a learned potential only chooses the next point. Each energy is then a single point with a search for lower electronic states, magnetic ones included. The values in HSE06-D3(BJ), rev-vdW-DF2, RPBE and ωB97M-V are such single points on r²SCAN+rVV10's structures, and not those methods' own minima or saddles. RPBE has no dispersion term, so can put a state that dispersion binds, as it does a large adsorbed molecule, far too high.", "search": "Paths were searched with the potential PET-MAD (PET-MAD-S 1.6, learned from r²SCAN without spin), with D3(BJ) added. From 1 choice of reacting atoms it relaxed 104 poses with the bonds half made, tried to climb from 13 of them to saddles, and drove the bonds from 10 other starts, and found 10 paths, repeats included. One of the lowest paths was then tried in DFT. Each saddle has a negative curvature in DFT, and was followed down on both sides. A lower path, or another reaction altogether, may exist.", "clusters": "A value “on a cluster” is the slab's in ωB97M-V, plus the named method's less ωB97M-V's on C5H14Si, which is cut from each structure around the reacting atoms, with H on its 9 cut bonds. A gas is its own cluster. Those runs are our DFT code's, all-electron and scalar-relativistic, with the functionals in x2c-TZVPPall with added diffuse functions, and with no counterpoise correction. CCSD(T) is on restricted Hartree–Fock orbitals, with a frozen core and frozen natural orbitals, in x2c-TZVPPall, and MP2 adds the step to x2c-QZVPPall with diffuse functions, without extrapolating. Whatever the cluster leaves out, such as most of a molecule's binding by dispersion, stays the hybrid's. As a test of the cut, the change from r²SCAN+rVV10 to ωB97M-V in the barrier differs by 0.03 eV between cluster and slab, or 1% of that value.", "zero_point_terms": "They are harmonic, from the vibrations of 11 atoms at and around the reacting bonds, with all the others held. Each is for r²SCAN+rVV10's own states, and needn't suit a method whose value is between others.", "warnings": "The optimiser's points go through the program's interface for dynamics, which can warn of a trajectory's energy whenever the search jumps to an unrelated structure. A real change of electronic state at a given structure shows against its single point, and is then listed as a doubt."}, "known_errors": ["Too few measurements were found to check this sort of step. Against 2 barriers to ethylene's leaving from ethyl groups on Si(001), with and without Ge, with zero-point terms added and the lowest of our mechanisms for each, r²SCAN+rVV10 was off by 0.06 eV on average (3% of their mean size), and too high in 1. On the same structures the error was 0.17 eV (9%) in HSE06-D3(BJ), 0.16 eV (8%) in rev-vdW-DF2, 0.59 eV (31%) in RPBE. Both references rest on desorption peaks with an assumed prefactor, and are uncertain by about 15%.", "In 94 random steps of this kind, a second search with two to four times the tries found a path more than 0.1 eV lower, or one with no barrier, in 6, where barriers averaged 1.0 eV. Six slower ones hadn't ended, and neither search can find a mechanism that wasn't among its routes.", "On our structures, mostly of non-metals, VASP's single points repeated 133 of r²SCAN+rVV10's barriers to 0.008 eV on average (1% of their mean size), and 159 reaction energies to 0.012 eV (1%). A finer k-mesh moved such values by under 0.01 eV on average (under 1%), and by 0.17 eV at most.", "Energies are electronic ones, extrapolated to no smearing, with no zero-point, thermal or entropy terms and no spin–orbit coupling. They hold for this slab and coverage, and the slab's size wasn't varied for this case."], "reacting_bonds": {"site_and_mechanism": "the group's β H atom goes to the Si atom that bore the alkyl", "bonds_to_form": ["H123–Si5"], "bonds_to_break": ["C121–H123", "Si5–C120"], "bonds_free_to_break_or_stay": ["Si5–C121"]}, "outcome": "One saddle was found on the path.", "values": [{"quantity": "barrier", "definition": "The energy of the saddle less that of the surface before the step.", "eV": {"r²SCAN+rVV10": 3.76, "CCSD(T) on a cluster": 4.0, "HSE06-D3(BJ)": 3.8, "rev-vdW-DF2": 3.57, "RPBE": 3.66, "ωB97M-V": 3.96}, "agreement": "The slab's 4 methods with dispersion span 0.39 eV, or 10% of r²SCAN+rVV10's value.", "zero_point_term_to_add_eV": {"r²SCAN+rVV10": -0.14}}, {"quantity": "reverse barrier", "definition": "The energy of the saddle less that of the path's end.", "eV": {"r²SCAN+rVV10": 2.44, "CCSD(T) on a cluster": 2.77, "HSE06-D3(BJ)": 2.39, "rev-vdW-DF2": 2.4, "RPBE": 2.86, "ωB97M-V": 2.67}, "agreement": "The slab's 4 methods with dispersion span 0.28 eV, or 11% of r²SCAN+rVV10's value.", "zero_point_term_to_add_eV": {"r²SCAN+rVV10": 0.01}}, {"quantity": "reaction energy", "definition": "The energy of the products apart less that of the surface before the step. It's negative where the step releases energy. The surface after was relaxed from this path's end, and may not be in its lowest form.", "eV": {"r²SCAN+rVV10": 1.45, "CCSD(T) on a cluster": 1.4, "HSE06-D3(BJ)": 1.59, "rev-vdW-DF2": 1.31, "RPBE": 0.73, "ωB97M-V": 1.46}, "agreement": "The slab's 4 methods with dispersion agree on the sign, and span 0.28 eV, or 19% of r²SCAN+rVV10's value. RPBE, without dispersion, has the same sign as r²SCAN+rVV10.", "zero_point_term_to_add_eV": {"r²SCAN+rVV10": -0.18}}, {"quantity": "reaction energy before anything leaves", "definition": "The energy of the path's end less that of the surface before the step.", "eV": {"r²SCAN+rVV10": 1.31, "CCSD(T) on a cluster": 1.23, "HSE06-D3(BJ)": 1.4, "rev-vdW-DF2": 1.17, "RPBE": 0.8, "ωB97M-V": 1.29}, "agreement": "The slab's 4 methods with dispersion agree on the sign, and span 0.23 eV, or 18% of r²SCAN+rVV10's value. RPBE, without dispersion, has the same sign as r²SCAN+rVV10.", "zero_point_term_to_add_eV": {"r²SCAN+rVV10": -0.15}}, {"quantity": "desorption energy of what leaves", "definition": "The energy of the products apart less that of the path's end. It includes the surface's relaxation afterwards, and no barrier to it was searched for.", "eV": {"r²SCAN+rVV10": 0.13, "CCSD(T) on a cluster": 0.17, "HSE06-D3(BJ)": 0.19, "rev-vdW-DF2": 0.13, "RPBE": -0.07, "ωB97M-V": 0.17}, "agreement": "The slab's 4 methods with dispersion agree on the sign, and span 0.06 eV, or 46% of r²SCAN+rVV10's value. RPBE, without dispersion, has the opposite sign to r²SCAN+rVV10.", "zero_point_term_to_add_eV": {"r²SCAN+rVV10": -0.03}}], "rate_constants": {"about": "log₁₀ of rates in s⁻¹ over one saddle at one site, by harmonic transition-state theory. Each takes its method's energies, and r²SCAN+rVV10's quantum vibrations of the atoms that the zero-point terms cover, with those under 50 cm⁻¹ raised to that. The spread is that of the methods with dispersion. It isn't the whole error, since tunnelling, other paths, anharmonic motion and the other atoms' entropy are left out. None is given where a barrier is too low for the theory, or from a molecule that the method binds by under 3kT. They haven't been checked against measurements, and aren't rates of growth or etching.", "tables": [{"of": "From the surface before the step over the saddle.", "rates": [{"celsius": 1100, "log10_per_second": {"r²SCAN+rVV10": -0.2, "CCSD(T) on a cluster": -1.1, "HSE06-D3(BJ)": -0.3, "rev-vdW-DF2": 0.5, "RPBE": 0.2, "ωB97M-V": -0.9}, "spread_in_decades": 1.6}, {"celsius": 1350, "log10_per_second": {"r²SCAN+rVV10": 1.9, "CCSD(T) on a cluster": 1.2, "HSE06-D3(BJ)": 1.8, "rev-vdW-DF2": 2.5, "RPBE": 2.2, "ωB97M-V": 1.3}, "spread_in_decades": 1.3}, {"celsius": 1600, "log10_per_second": {"r²SCAN+rVV10": 3.5, "CCSD(T) on a cluster": 2.8, "HSE06-D3(BJ)": 3.4, "rev-vdW-DF2": 4.0, "RPBE": 3.7, "ωB97M-V": 2.9}, "spread_in_decades": 1.2}]}]}, "notes": ["Where two minima follow each other on the path, the saddle between them wasn't located. They can differ in conformation or in bonding."], "states": {"about": "All of these are r²SCAN+rVV10's, unless a key names another method. An atom's number is its place in the cell, and a bonded neighbour is any atom within about 1.3 times the sum of the covalent radii, which at a saddle can be a mere contact. Energies count from the surface before the step, with any arriving gas far away. An imaginary wavenumber is from DFT's curvature along a direction that the optimiser's model gave, so its size is a lower limit. Stiff vibrations are the harmonic ones above 1300 cm⁻¹, of the atoms around the reacting bonds alone. A slab's gap and edges are those of the whole thin slab at its k-points, surface states and underside included, so they aren't the material's own. Those points omit Γ, so they can overstate even the slab's gap, and serve only to compare states. Where a molecule has no bound empty level, its LUMO is a state of its box. The dipole is the whole cell's, and is positive where its positive end is on top.", "in_order": [{"state": "the surface before the step", "is": "a minimum", "energy_eV": 0.0, "lengths_Å": {"H123–Si5": 3.32, "C121–H123": 1.09, "Si5–C120": 1.89, "Si5–C121": 3.04}, "bonded_neighbours_Å": {"Si5": "C19 1.89, C120 1.89, C18 1.90, C15 1.90", "C120": "H125 1.09, H126 1.10, C121 1.53, Si5 1.89", "C121": "H123 1.09, H124 1.09, H122 1.09, C120 1.53", "H123": "C121 1.09"}, "bader_charges_e": {"Si5": 2.87, "C120": -0.73, "C121": 0.06, "H123": -0.01}, "gap_eV": {"r²SCAN+rVV10": 3.15, "HSE06-D3(BJ)": 3.75}, "band_edges_from_the_vacuum_eV": {"r²SCAN+rVV10": {"highest_filled": -5.93, "lowest_empty": -2.78}, "HSE06-D3(BJ)": {"highest_filled": -6.32, "lowest_empty": -2.56}}, "dipole_e_Å": -0.86}, {"state": "the path's start", "is": "a minimum", "energy_eV": 0.0, "lengths_Å": {"H123–Si5": 3.34, "C121–H123": 1.09, "Si5–C120": 1.89, "Si5–C121": 3.04}}, {"state": "intermediate 1", "is": "a minimum", "energy_eV": 0.0, "lengths_Å": {"H123–Si5": 3.32, "C121–H123": 1.09, "Si5–C120": 1.89, "Si5–C121": 3.04}}, {"state": "the saddle", "is": "a saddle", "energy_eV": 3.76, "lengths_Å": {"H123–Si5": 1.63, "C121–H123": 1.7, "Si5–C120": 2.46, "Si5–C121": 2.45}, "angles_deg": {"C121–H123–Si5": 95, "C120–Si5–H123": 75, "C121–Si5–H123": 44}, "imaginary_wavenumber_per_cm": 489, "stiff_vibrations_per_cm": [1301, 1449, 1509, 1613, 3109, 3156, 3194, 3262], "bonded_neighbours_Å": {"Si5": "H123 1.63, C15 1.87, C19 1.89, C18 1.96", "C120": "H126 1.08, H125 1.08, C121 1.37", "C121": "H124 1.08, H122 1.09, C120 1.37", "H123": "Si5 1.63"}, "bader_charges_e": {"Si5": 2.78, "C120": -0.21, "C121": -0.08, "H123": -0.59}, "gap_eV": {"r²SCAN+rVV10": 2.7, "HSE06-D3(BJ)": 3.26}, "dipole_e_Å": -0.74}, {"state": "the path's end", "is": "a minimum", "energy_eV": 1.31, "lengths_Å": {"H123–Si5": 1.49, "C121–H123": 2.9, "Si5–C120": 4.78, "Si5–C121": 4.29}, "stiff_vibrations_per_cm": [1379, 1470, 1681, 2184, 3120, 3130, 3191, 3220], "bonded_neighbours_Å": {"Si5": "H123 1.49, C15 1.88, C19 1.88, C18 1.88", "C120": "H125 1.08, H126 1.08, C121 1.32", "C121": "H124 1.08, H122 1.08, C120 1.32", "H123": "Si5 1.49"}, "bader_charges_e": {"Si5": 2.86, "C120": -0.04, "C121": -0.04, "H123": -0.69}, "gap_eV": {"r²SCAN+rVV10": 3.15, "HSE06-D3(BJ)": 3.75}, "dipole_e_Å": -0.98}, {"state": "the surface after the step", "is": "a minimum", "lengths_Å": {"H123–Si5": 1.49}, "stiff_vibrations_per_cm": [2171], "bonded_neighbours_Å": {"Si5": "H123 1.49, C18 1.88, C19 1.88, C15 1.88", "H123": "Si5 1.49"}, "bader_charges_e": {"Si5": 2.86, "H123": -0.69}, "gap_eV": {"r²SCAN+rVV10": 3.15, "HSE06-D3(BJ)": 3.76}, "band_edges_from_the_vacuum_eV": {"r²SCAN+rVV10": {"highest_filled": -6.18, "lowest_empty": -3.02}, "HSE06-D3(BJ)": {"highest_filled": -6.55, "lowest_empty": -2.79}}, "dipole_e_Å": -0.99}, {"state": "the leaving gas", "is": "a molecule of C₂H₄", "stiff_vibrations_per_cm": [1385, 1473, 1682, 3122, 3136, 3195, 3225], "bonded_neighbours_Å": {"C120": "H126 1.08, H125 1.08, C121 1.32", "C121": "H122 1.08, H124 1.08, C120 1.32"}, "bader_charges_e": {"C120": -0.03, "C121": -0.03}, "homo_lumo_gap_eV": {"r²SCAN+rVV10": 6.24, "HSE06-D3(BJ)": 7.1}}]}, "structures": {"about": "Positions in Å of the reacting groups and the atoms that hold them, with the vacuum along +z. The slab is periodic in its plane, so two bonded atoms may be printed a cell apart. The minima and saddles are r²SCAN+rVV10's.", "the path's start": "Si5 1.78 3.08 15.33; C15 0.89 1.54 14.65; C18 3.55 3.08 14.65; C19 0.89 4.61 14.66; C120 1.95 3.01 17.21; C121 0.91 3.50 18.21; H122 1.25 3.30 19.23; H123 0.75 4.58 18.12; H124 -0.06 3.02 18.08; H125 2.17 1.95 17.42; H126 2.90 3.52 17.42", "the saddle": "Si5 1.65 3.06 15.34; C15 0.89 1.49 14.65; C18 3.50 3.08 14.71; C19 0.90 4.64 14.62; C120 2.53 2.68 17.60; C121 1.25 3.16 17.76; H122 1.06 4.22 17.88; H123 0.34 3.13 16.31; H124 0.45 2.50 18.08; H125 2.72 1.63 17.72; H126 3.37 3.35 17.59", "the path's end": "Si5 1.77 3.07 15.24; C15 0.89 1.54 14.62; C18 3.55 3.08 14.63; C19 0.89 4.61 14.62; C120 4.19 2.88 19.37; C121 2.97 3.40 19.35; H122 2.80 4.44 19.09; H123 1.77 3.07 16.73; H124 2.10 2.81 19.59; H125 4.36 1.84 19.62; H126 5.07 3.47 19.12"}, "run_times": ["relaxations with the learned potential PET-MAD and D3(BJ) (126 atoms): 45 s on 8 vCPUs (AMD EPYC).", "search for the step's paths with the learned potential PET-MAD and D3(BJ) (126 atoms): 1,098 s on 16 vCPUs (AMD EPYC).", "r²SCAN+rVV10 relaxation in our DFT code, with the learned potential PET-MAD choosing the steps, 2 runs (120 to 126 atoms): 38 to 68 s each on 16 vCPUs (AMD EPYC, Intel Xeon).", "r²SCAN+rVV10 single point in our DFT code, with a search for lower electronic states, 6 runs (120 to 126 atoms): 53 to 291 s each on 16 vCPUs (AMD EPYC, AMD EPYC 9755, Intel Xeon).", "r²SCAN+rVV10 search for saddles and their ends in our DFT code, with the learned potential PET-MAD choosing the steps (126 atoms): 4,388 s on 16 vCPUs (Intel Xeon).", "r²SCAN+rVV10 relaxation of a molecule in our DFT code, with the learned potential PET-MAD choosing the steps (6 atoms): 32 s on 8 vCPUs (AMD EPYC 9755).", "r²SCAN+rVV10 single point of a molecule in our DFT code, with a search for lower electronic states (6 atoms): 65 s on 8 vCPUs (AMD EPYC 9755).", "rev-vdW-DF2 single point of a molecule in our DFT code, with a search for lower electronic states (6 atoms): 34 s on 8 vCPUs (AMD EPYC 9755).", "RPBE single point of a molecule in our DFT code, with a search for lower electronic states (6 atoms): 8 s on 8 vCPUs (AMD EPYC 9755).", "HSE06-D3(BJ) single point of a molecule in our DFT code, with a search for lower electronic states (6 atoms): 17 s on 8 vCPUs (AMD EPYC 9755).", "ωB97M-V single point of a molecule in our DFT code, with a search for lower electronic states (6 atoms): 113 s on 8 vCPUs (AMD EPYC 9755).", "rev-vdW-DF2 single point in our DFT code, with a search for lower electronic states (126 atoms): 41 s on 16 vCPUs (AMD EPYC).", "RPBE single point in our DFT code, with a search for lower electronic states (126 atoms): 39 s on 16 vCPUs (AMD EPYC).", "HSE06-D3(BJ) single point in our DFT code, with a search for lower electronic states (126 atoms): 593 s on 16 vCPUs (Intel Xeon).", "ωB97M-V single point in our DFT code, with a search for lower electronic states (126 atoms): 966 s on 16 vCPUs (AMD EPYC).", "rev-vdW-DF2 single points on 3 structures in our DFT code, with a search for lower electronic states (126 atoms): 170 s on 16 vCPUs (AMD EPYC).", "RPBE single points on 3 structures in our DFT code, with a search for lower electronic states (126 atoms): 231 s on 16 vCPUs (Intel Xeon).", "HSE06-D3(BJ) single points on 3 structures in our DFT code, with a search for lower electronic states (126 atoms): 2,554 s on 16 vCPUs (Intel Xeon).", "ωB97M-V single points on 3 structures in our DFT code, with a search for lower electronic states (126 atoms): 5,796 s on 16 vCPUs (Intel Xeon).", "r²SCAN+rVV10 force constants by finite differences in our DFT code, 4 runs (120 to 126 atoms): 189 to 539 s each on 16 vCPUs (AMD EPYC).", "r²SCAN+rVV10 force constants by finite differences in our DFT code (6 atoms): 117 s on 8 vCPUs (AMD EPYC 9755).", "single points of a molecule or a capped cluster in HSE06-D3(BJ), ωB97M-V, r²SCAN+rVV10, in a triple-zeta basis, in our DFT code, 5 runs (6 to 20 atoms): 11 to 27 s each on 8 vCPUs (Intel Xeon).", "CCSD(T) of a molecule or a capped cluster in a triple-zeta basis, with MP2 in a quadruple-zeta one, in our DFT code, 3 runs (20 atoms): 38 to 105 s each on 16 vCPUs (AMD EPYC, Intel Xeon).", "CCSD(T) of a molecule or a capped cluster in a triple-zeta basis, with MP2 in a quadruple-zeta one, in our DFT code, 2 runs (6 to 14 atoms): 16 to 61 s each on 8 vCPUs (Intel Xeon)."]}